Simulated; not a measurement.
{"formula": "Fe3Te2Se", "space_group": "Cmm2", "property": "magnetic ground state among collinear orders", "method": {"name": "r²SCAN+rVV10", "program": "dft", "known_error": "On insulators without a U in our tests, it told rightly whether a magnet has a net moment or is an antiferromagnet in 124 of 135, missed measured ordered moments by 0.4 μB on average, and gave an order to 9 of 22 that really have none. Its competing phases and elements may have used any of our builds. Put on one zero, their energies agreed within 0.13 meV per atom in nine of ten, but about one magnetic run in fifty ended in another state."}, "notes": ["The moments are spins alone, and a site's is that within a sphere whose radius is about 0.4 of its atom's shortest bond.", "A label such as Fe3 counts that element's sites, in the structure's order.", "The values with spin–orbit coupling rest on a further run, with no atom moved and the spins started along c. All the others leave it out.", "In square sheets of Fe in tetrahedra, r²SCAN gives moments that are too large, and often a gap. Real crystals with such sheets are mostly metals, with smaller moments or, as in FeSe and LiFeAs, no magnetic order."], "caution": "Some of these results are doubtful; see the notes after them.", "values": {"magnetic_order": "antiferromagnetic", "kind_of_order_is_decided_in_this_method": true, "net_moment_μB_per_formula_unit": 0.0, "site_moments_μB": {"Fe3": [3.04, -3.04], "Fe2": [3.04, -3.04], "Fe1": [3.04, -3.04]}, "with_spin_orbit": {"sizes_of_spin_moments_μB": {"Fe": 3.04}}, "without_it_on_the_same_k_points": {"sizes_of_spin_moments_μB": {"Fe": 3.04}}, "list_of_orders": [{"order": "the ground state's order (spins opposed in half of the Fe3–Fe3 pairs at 2.82 Å, half of the Fe2–Fe2 pairs at 2.82 Å, all of the Fe1–Fe2 pairs at 5.84 Å and all of the Fe1–Fe3 pairs at 6.26 Å)", "energy_meV_per_magnetic_atom": -308}, {"order": "spins opposed in half of the Fe3–Fe3 pairs at 2.82 Å, half of the Fe2–Fe2 pairs at 2.82 Å, all of the Fe1–Fe2 pairs at 5.84 Å and none of the Fe1–Fe3 pairs at 6.26 Å", "energy_meV_per_magnetic_atom": -308}, {"order": "spins opposed in half of the Fe3–Fe3 pairs at 2.82 Å, half of the Fe2–Fe2 pairs at 2.82 Å, none of the Fe1–Fe2 pairs at 5.84 Å and none of the Fe1–Fe3 pairs at 6.26 Å", "energy_meV_per_magnetic_atom": -306}, {"order": "spins opposed in all of the Fe3–Fe3 pairs at 2.82 Å, all of the Fe2–Fe2 pairs at 2.82 Å, none of the Fe1–Fe2 pairs at 5.84 Å and all of the Fe1–Fe3 pairs at 6.26 Å", "energy_meV_per_magnetic_atom": -77}, {"order": "parallel spins", "energy_meV_per_magnetic_atom": 0}]}, "structure": {"cell": {"a": 5.462, "b": 5.805, "c": 17.934}, "sites": [["Fe", "4c", 0.25, 0.25, 0], ["Fe", "4c", 0.25, 0.25, 0.3255], ["Fe", "4c", 0.25, 0.25, 0.651], ["Te", "2a", 0, 0, 0.2318], ["Te", "2a", 0, 0, 0.5575], ["Te", "2a", 0, 0, 0.9062], ["Te", "2b", 0, 0.5, 0.7448], ["Se", "2b", 0, 0.5, 0.0777], ["Se", "2b", 0, 0.5, 0.4032]], "relaxed_in": "r²SCAN+rVV10", "starting_structure": "a calculated one from the Materials Project"}, "ground_state": {"method": "r²SCAN+rVV10", "program": "dft", "energy_above_hull_meV_per_atom": 1}, "notes_on_the_results": {"notes": ["By their coarse meshes of k-points, the list's energies can be several meV off.", "The crystal's relaxation began in space group P4mm with 12 atoms in the primitive cell, and didn't keep that symmetry.", "Spins are parallel out to 2.73 Å, and opposed in all of the Fe1–Fe1 pairs at 2.90 Å and in all of the Fe2–Fe2 pairs at 2.90 Å.", "This is the lowest state found from 49 collinear starts. The list's distances and energies, per Fe, are from rougher runs with fewer k-points, on one structure from earlier in the search, far from the final one. With the two compared states relaxed and with the full k-points, this state lies 198 meV per Fe below parallel spins. The list leaves out further states, from −59 up. In the list, the states at −77 and 0 are metals.", "The ground state's band edges weren't searched for again with spin–orbit coupling, so its gap with that may be too wide."]}}